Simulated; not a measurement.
{"subject": "Segregation of F as an interstitial to the Σ9 (221)[1-10] symmetric tilt boundary of CoSi2 (fluorite)", "series": ["Guests as interstitials at the Σ9 (221)[1-10] symmetric tilt boundary of CoSi2 (fluorite), in which the guest changes", "F as an interstitial at the grain boundaries of CoSi2 (fluorite), in which the boundary changes"], "method": "Plane-wave PAW r²SCAN, at a cutoff of 570 eV, with no spin–orbit coupling, zero-point energy or entropy. The periodic cell has 252 sites and one guest for every 1.27 nm² of the boundary, 11.3 Å from its images. Its size is fixed, and its second boundary, whose atoms are held, is 12.5 Å away. The learned potential PET-MAD proposed forms at the boundary from 63 starts. r²SCAN relaxed 10 of those forms, mostly the likeliest to be lowest. The perfect crystal, in a cell of 96 sites, was searched likewise. The potential also started the guest on the host's sites, with that atom pushed into a hole or onto the face, and in further holes. Forms that DFT found lower from those are included. Throughout, the perfect crystal included, the guest is an added atom. It may prefer another sort of site, which isn't compared here. A guest beside a vacancy wasn't tried, and a large one may lie lower there. Relaxations ran to 0.015 eV/Å, looser than the program's default, on 4 k-points with a Gaussian smearing of 0.25 eV. Each energy is a single point on 20 k-points, at a smearing of 0.15 eV, with a search for lower electronic states, extrapolated to no smearing. In those the program solves a few k-points and interpolates to the rest, which isn't its default, and the search's trials take a coarser mesh. The other cells' meshes are about as dense. The other methods are such single points on r²SCAN's lowest structures, scaled to their own volume of CoSi2: PBEsol (510 eV, lengths × 0.9993) and RPBE (510 eV, lengths × 1.0144). Neighbours are an element's atoms up to 1.25 times as far as its nearest. A segregation energy is a form's energy less that of the guest's lowest form in the perfect crystal, so a negative one means that the boundary binds it. The perfect crystal's lowest form was also relaxed in r²SCAN in a cell of 324 sites. That changes its lowest energy by -0.10 eV in r²SCAN, and the segregation energies count from there. PBEsol and RPBE take r²SCAN's change. Whether the guest would dissolve or precipitate isn't tested.", "known_errors": "In our tests on 6 cases in conducting compounds, twice the area moved the lowest segregation energy by 0.03 eV on average (3% of the mean size, and at most 0.05 eV), and the change in the work of separation by 0.02 eV on average (2% of the mean size, and at most 0.03 eV). Harder searches on other potentials found a form over 0.05 eV lower, in the bulk or at the boundary, in 1 of 20 random cases, and on the faces in 1 of 20. The wider cells were of NiAl, RuAl and TiN, the searches were in those, ZrN and TaN, and neither had a silicide or an antisite. An added guest in a conducting compound has many forms. ", "lab_check": "Too few measurements could be compared to pass or fail our segregation energies in conducting compounds. Against the only one, a loosely measured free energy in NiAl, r²SCAN bound the guest too strongly, by 438% of the measured size.", "clean_boundary": {"method": "r²SCAN", "crystal": "fluorite", "sigma": 9, "disorientation_deg": 38.94, "energy_J_m2": 0.974, "excess_volume_A": 0.09, "work_of_separation_J_m2": 2.75, "roomiest_hole_radius_A": 2.41, "roomiest_hole_radius_in_the_bulk_A": 2.3, "repeat_in_coincidence_cells": 1, "found_by": "A search of 718 trials on interatomic potentials, ranked by the learned PET-MAD, varied the grains' slide, the boundary's number of atoms and its repeat, at the crystal's composition. r²SCAN relaxed the lowest candidates, and this is the lowest of those that ended soundly, or the simplest that ties with it. Another form lies within 3% of its energy."}, "doubts": ["Some of these results are doubtful; see the notes after them."], "in_the_perfect_crystal": [{"form": "near a site of Co, whose atom it has pushed into a hole", "r²SCAN": {"site_without_the_guest": {"neighbours": "8 Si at a mean 2.30 Å", "Voronoi_volume_A3": 10.6}, "guest_to_the_pushed_atom_A": 3.18, "guest_off_that_site_A": 0.95, "guest_to_neighbours_A": {"Si": [1.85, 1.86]}, "guest_Voronoi_volume_A3": 13.8, "largest_move_of_the_host_but_for_the_pushed_atom_A": 0.26, "guest_Bader_charge_e": -0.99}}, {"form": "interstitial", "r²SCAN": {"nearest_site_of_the_clean_cell_A": 1.36, "guest_to_neighbours_A": {"Si": [1.79, 1.79], "Co": [1.9]}, "guest_Voronoi_volume_A3": 11.8, "largest_move_of_the_host_A": 0.53, "guest_Bader_charge_e": -0.97, "above_the_lowest_eV": 1.11}}], "at_the_boundary": [{"form": "near a site of Co, whose atom it has pushed into a hole, 0.5 Å from the plane", "such_places_per_nm2": 4.72, "r²SCAN": {"site_without_the_guest": {"neighbours": "7 Si at a mean 2.25 Å and 1 Co at a mean 2.78 Å", "Voronoi_volume_A3": 10.7}, "guest_to_the_pushed_atom_A": 3.73, "guest_off_that_site_A": 1.45, "guest_to_neighbours_A": {"Si": [1.79, 1.81]}, "guest_Voronoi_volume_A3": 13.1, "largest_move_of_the_host_but_for_the_pushed_atom_A": 0.8, "guest_Bader_charge_e": -0.99, "segregation_energy_eV": -0.38}}, {"form": "interstitial, 1.0 Å from the plane", "such_places_per_nm2": 9.44, "r²SCAN": {"nearest_site_of_the_clean_cell_A": 1.92, "guest_to_neighbours_A": {"Si": [1.73], "Co": [2.39, 2.9, 2.94, 2.97]}, "guest_Voronoi_volume_A3": 12.4, "largest_move_of_the_host_A": 0.32, "guest_Bader_charge_e": -0.92, "segregation_energy_eV": -0.35}}, {"form": "interstitial, 0.7 Å from the plane", "such_places_per_nm2": 4.72, "r²SCAN": {"nearest_site_of_the_clean_cell_A": 1.41, "guest_to_neighbours_A": {"Si": [1.75, 1.79]}, "guest_Voronoi_volume_A3": 15.0, "largest_move_of_the_host_A": 0.46, "guest_Bader_charge_e": -1.0, "segregation_energy_eV": -0.34}}, {"form": "interstitial, 0.6 Å from the plane", "such_places_per_nm2": 4.72, "r²SCAN": {"nearest_site_of_the_clean_cell_A": 1.28, "guest_to_neighbours_A": {"Si": [1.74, 2.04], "Co": [2.14]}, "guest_Voronoi_volume_A3": 14.0, "largest_move_of_the_host_A": 0.54, "guest_Bader_charge_e": -0.95, "segregation_energy_eV": -0.3}}], "lowest_form": {"segregation_energy_eV": {"r²SCAN": -0.38, "PBEsol": -0.57, "RPBE": -0.46}, "agreement": "The methods agree on the sign. In r²SCAN, PBEsol and RPBE the boundary binds the guest. They span 0.19 eV, or 33% of the largest."}, "cohesion": {"method": "The cell is parted at the weakest cut that was found for the clean boundary (others may be as weak) by 13 Å of vacuum, with a dipole correction, and relaxed. The change in the work of separation is the guest's energy on the faces less that in its lowest form at the boundary (Rice and Wang's measure), so a positive one strengthens it and a negative one embrittles it. This is ideal brittle parting, with no plasticity, and it matters only as far as the guest gathers there. r²SCAN relaxed 4 of the potential's forms on the faces.", "lab_check": "Too few measurements could be compared to pass or fail our changes to cohesion in conducting compounds. r²SCAN had the right sign for 0 of 2 guests that mechanical tests find to strengthen NiAl's boundaries, or for 2 of 2 with the guest left where the cut finds it. No other compound was checked.", "with_the_guest_in_its_lowest_form_on_or_just_under_either_face": {"form": "added, 0.5 Å beyond the outermost plane of a face that ends in Co and Si, with an atom of Co pushed out of its site", "r²SCAN": {"site_without_the_guest": {"neighbours": "6 Si at a mean 2.29 Å"}, "guest_to_the_pushed_atom_A": 3.52, "guest_off_that_site_A": 2.05, "guest_to_neighbours_A": {"Si": [1.61]}, "largest_move_of_the_host_but_for_the_pushed_atom_A": 0.26, "guest_Bader_charge_e": -0.9, "change_in_work_function_eV": 0.03, "segregation_energy_eV": -3.67}, "change_in_work_of_separation_eV_per_guest": {"r²SCAN": -3.29, "PBEsol": -2.97, "RPBE": -3.1}, "at_this_coverage": {"r²SCAN": {"J_m2": -0.41, "percent_of_the_clean_work": -15.1}}, "agreement": "The methods agree on the sign. In r²SCAN, PBEsol and RPBE it lowers the work of separation of the boundary. They span 0.32 eV, or 10% of the largest.", "on_another_form": "In RPBE the change is that of another of r²SCAN's forms there, which lies lower in that method."}, "with_the_guest_left_where_that_cut_finds_it": {"form": "added, 1.6 Å beyond the outermost plane of a face that ends in Co and Si", "r²SCAN": {"guest_to_neighbours_A": {"Si": [1.6]}, "largest_move_of_the_host_A": 2.58, "guest_Bader_charge_e": -0.88, "change_in_work_function_eV": 0.18, "segregation_energy_eV": -3.65}, "change_in_work_of_separation_eV_per_guest": {"r²SCAN": -3.28, "PBEsol": -3.02, "RPBE": -3.1}, "at_this_coverage": {"r²SCAN": {"J_m2": -0.41, "percent_of_the_clean_work": -15.0}}, "agreement": "The methods agree on the sign. In r²SCAN, PBEsol and RPBE it lowers the work of this parting, which isn't the easiest. They span 0.26 eV, or 8% of the largest."}}, "structure": {"about": "The lowest form at the boundary, relaxed in r²SCAN, in Å, from the guest outwards. The boundary is normal to z.", "cell": [[11.276, 0.0, 0.0], [0.0, 11.276, 0.0], [0.0, 0.0, 24.979]], "atoms": "F 0.00 0.00 0.00; Si -1.18 -1.25 0.51; Si -0.82 1.58 -0.36; Si 1.68 1.31 1.60; Si 1.33 -1.84 -1.40; Co -2.79 0.22 0.04; Si 2.63 -0.87 0.39; Si 1.32 0.72 -2.40; Si -2.03 1.39 1.71; Co -0.57 -2.95 -0.78; Co -0.18 2.54 1.78; Si -0.14 -1.90 2.50; Co 1.71 -0.66 2.62; Co -0.59 1.90 -2.57; Si -0.18 0.64 3.20; Si 2.99 1.39 -0.54; Si -2.55 -1.72 -1.36; Co -2.08 -0.66 2.58; Si -2.53 0.71 -2.19; Co 1.84 3.23 0.29; Co 1.30 -1.19 -3.54; Si -0.60 -2.41 -3.08; Si -0.58 0.07 -4.02; Si -0.61 3.87 -1.58; Si 1.31 -4.18 -0.56; Co 3.20 -2.97 -0.71; Co -2.46 -1.16 -3.52; Si -0.26 -4.32 1.37; Si -0.25 4.49 0.67; Co 3.16 1.94 -2.74; Si 1.27 3.22 -3.15; Si 3.57 -1.93 2.35; Co 4.75 0.06 -0.07; Si -4.64 -1.09 0.34; Co 3.52 2.58 1.96; Si -4.60 1.38 -0.46; Si 3.53 0.64 3.25; Si 1.61 3.83 2.49; Si -2.44 -4.18 -0.58; Si -2.12 3.78 2.33; Co -3.99 2.41 1.70; Si -3.97 -1.90 2.45; Si 3.19 -2.44 -3.07; Si 1.67 -2.50 4.11; Si -2.50 3.18 -3.10; Si 3.11 3.82 -1.55; Si -4.02 0.62 3.20; Si -0.26 3.16 4.09; Si 3.20 0.04 -4.07; Si 1.62 -0.01 4.94; Co -0.24 -3.76 3.62; Si -2.11 -2.50 4.09; Co -4.33 -3.01 -0.83; Si -2.15 -0.01 4.92; Si -0.60 -4.86 -2.20; Co 1.25 5.09 -1.65; Co -4.41 1.95 -2.66; Co -0.28 1.25 5.36; Si -0.56 2.54 -4.86; Si 4.99 0.68 -2.27; Si 5.05 -1.80 -1.38; Si 3.49 -4.31 1.36; Si 5.33 1.37 1.61; Si 3.66 4.49 0.69; Si -4.34 -2.43 -3.10; Co -2.49 5.07 -1.63; Si -4.34 0.07 -4.02; Si 1.33 -3.07 -4.89; Co 1.65 5.62 1.04; Si 1.35 -0.58 -5.77; Si -3.95 4.45 0.69; Si -4.02 -4.28 1.34; Co 5.41 -0.67 2.57; Si -4.39 3.83 -1.52; Co -2.12 -5.60 1.06; Co -0.57 -4.31 -4.38; Si 1.63 -5.00 3.22; Si 3.17 -4.88 -2.18; Si -2.44 -3.05 -4.88; Si -2.41 -0.57 -5.76; Co 3.51 -3.76 3.61; Co -0.52 0.68 -6.23; Si 3.50 3.16 4.16; Co 5.07 -1.21 -3.57; Si -2.13 -5.00 3.22; Si 3.21 2.56 -4.95; Si -4.02 3.13 4.05; Co 3.48 1.25 5.41; Co -4.00 -3.75 3.62; Co 1.61 4.41 4.61; Si 5.07 -4.18 -0.56; Si 1.59 2.51 5.90; Co -2.15 4.37 4.52; Si -0.30 -3.14 5.86; Co 1.32 3.83 -5.31; Si 5.02 3.22 -3.12; Co 1.58 -1.87 6.28; Si -2.18 2.51 5.88; Si -0.31 -0.61 6.72; Co -4.04 1.25 5.35; Co -2.18 -1.87 6.27; Si -4.35 -4.91 -2.20; Co 3.20 -4.32 -4.36; Co -2.42 3.81 -5.27; Si 1.31 -5.57 -3.94; Si -4.31 2.55 -4.90; Si 5.45 3.78 2.34; Si 1.35 1.96 -6.66; Co 3.23 0.68 -6.27; Si 5.39 -2.49 4.07; Si -2.44 -5.58 -3.92; Si 5.36 -0.01 4.91; Co 5.00 5.07 -1.60; Si -2.40 1.95 -6.64; Si 3.46 -3.14 5.85; Co -4.32 -4.33 -4.38; Si -0.29 -5.62 5.01; Si -0.51 -3.69 -6.60; Si 3.45 -0.63 6.73; Co -4.28 0.68 -6.24; Co 1.38 -2.44 -7.11; Si -0.55 5.09 -5.72; Si -0.50 -1.19 -7.58; Si 5.09 -3.08 -4.90; Si 5.11 -0.57 -5.78; Si -4.06 -3.13 5.85; Si -0.34 1.91 7.58; Si -4.07 -0.61 6.72; Co -2.38 -2.43 -7.10; Co 5.45 -5.61 1.07; Si 5.40 -5.00 3.22; Si 3.25 -3.70 -6.60; Co 5.09 3.83 -5.30; Si 3.50 -5.62 5.00; Co 5.39 4.39 4.53; Si 3.21 5.09 -5.72; Si 5.36 2.52 5.88; Si 3.26 -1.19 -7.60; Co 5.34 -1.87 6.26; Si 5.07 -5.58 -3.92; Si -4.02 -5.62 4.99; Si -0.46 1.29 -8.42; Si 3.42 1.92 7.61; Si 1.55 5.04 6.78; Si 5.12 1.95 -6.65; Si 1.54 -3.73 7.64; Si -2.20 5.03 6.73; Si -4.26 -3.70 -6.60; Si 1.51 -1.23 8.49; Si -4.29 5.07 -5.73; Si -2.22 -3.72 7.63; Si -4.26 -1.19 -7.59; Co -0.34 -4.99 7.23; Si -4.10 1.91 7.58; Si 1.39 4.43 -7.52; Co 1.52 3.17 8.11; Si -2.25 -1.23 8.48; Co -0.37 0.03 8.91; Co -2.23 3.17 8.09; Si -2.37 4.43 -7.50; Co 5.14 -2.44 -7.11; Si 3.30 1.29 -8.44; Co 1.41 2.55 -8.90; Co 3.44 -4.99 7.22; Si -4.22 1.29 -8.43; Co 3.39 0.03 8.92; Co -2.34 2.55 -8.89; Si 1.40 -4.35 -8.38; Si 1.50 1.26 9.37; Si 1.43 -1.88 -9.28; Si -0.37 4.42 8.58; Co -4.08 -4.99 7.22; Co -0.49 -5.58 -7.92; Si -2.26 1.26 9.37; Si -2.36 -4.35 -8.38; Si -2.33 -1.88 -9.28; Co -4.13 0.03 8.91; Co -0.44 -0.59 -9.90; Si 5.32 5.03 6.74; Si -0.47 3.81 -9.24; Si 5.31 -3.72 7.63; Si 5.27 -1.24 8.49; Si 1.45 0.68 -10.00; Si 5.15 4.43 -7.52; Co 5.29 3.17 8.09; Si 3.40 4.42 8.57; Co 3.27 -5.58 -7.92; Si -2.31 0.68 -10.00; Si -0.40 -4.36 9.41; Si -0.39 -1.85 10.24; Co 1.48 -3.10 9.87; Co 3.32 -0.58 -9.91; Si -4.12 4.42 8.57; Si 3.29 3.80 -9.25; Co -4.24 -5.58 -7.92; Co -2.28 -3.10 9.87; Co 5.18 2.55 -8.90; Si 5.16 -4.35 -8.38; Co -4.20 -0.59 -9.90; Si 5.18 -1.88 -9.28; Si 5.26 1.26 9.37; Si -4.22 3.81 -9.25; Si 3.36 -4.36 9.41; Si 3.37 -1.86 10.24; Si 1.47 3.75 10.27; Si -0.43 0.63 11.11; Si -2.28 3.75 10.26; Si -4.15 -4.37 9.40; Si -4.15 -1.85 10.24; Si -0.43 -2.62 -10.92; Si 5.21 0.68 -10.00; Si -0.43 -5.01 -10.12; Co 1.45 -3.77 -10.64; Co -2.31 -3.77 -10.64; Co 5.24 -3.10 9.87; Si 3.33 0.63 11.11; Si 1.45 3.07 -11.18; Si 3.33 -2.62 -10.92; Si 3.33 -5.01 -10.12; Si -2.31 3.07 -11.18; Co 1.45 1.87 11.63; Si -4.19 0.63 11.11; Si -4.19 -2.62 -10.92; Co -2.31 1.87 11.63; Co -0.42 5.05 10.88; Si -4.19 -5.01 -10.12; Si 5.24 3.75 10.26; Si 1.45 -4.96 10.99; Co -0.43 4.40 -11.40; Si -2.31 -4.96 10.99; Si -0.43 3.02 11.91; Si 1.45 -0.07 -12.24; Co 5.21 -3.77 -10.64; Co 3.34 5.05 10.88; Co -0.43 -1.24 12.38; Si -2.31 -0.07 -12.24; Si 1.45 -2.57 12.17; Si -2.31 -2.57 12.17; Co 3.33 4.40 -11.40; Co -4.18 5.05 10.88; Si 5.21 3.07 -11.18; Si 3.33 3.02 11.91; Co 5.21 1.87 11.63; Co 3.33 -1.24 12.38; Co -4.19 4.40 -11.40; Si -4.19 3.02 11.91; Si 1.45 5.57 -11.76; Co -4.19 -1.24 12.38; Si 5.21 -4.96 10.99; Si -2.31 5.57 -11.76; Si 5.21 -0.07 -12.24; Si 5.21 -2.57 12.17; Si 5.21 5.57 -11.76"}, "notes_on_the_results": {"doubts": ["In its lowest form at the boundary the two sides have sheared by 0.4 Å, which one atom couldn't do to a wide boundary, so its energy depends on the cell's coverage."]}, "run_times": ["relaxations with the learned potential PET-MAD, which propose the guest's sites, 4 runs (96 to 252 atoms): 121 to 1,679 s each on 16 vCPUs (AMD EPYC).", "r²SCAN relaxation, 7 runs (96 to 97 atoms): 46 to 397 s each on 8 vCPUs (AMD EPYC, Intel Xeon).", "r²SCAN single point, with a search for lower electronic states, in the DFT code, 5 runs (96 to 97 atoms): 453 to 633 s each on 8 vCPUs (AMD EPYC, Intel Xeon).", "PBEsol stresses of the perfect crystal, for its lattice, in the DFT code (3 atoms): 6 s on 16 vCPUs (AMD EPYC).", "PBEsol single point, with a search for lower electronic states, in the DFT code, 2 runs (96 to 97 atoms): 263 to 292 s each on 8 vCPUs (AMD EPYC).", "RPBE stresses of the perfect crystal, for its lattice, in the DFT code (3 atoms): 6 s on 16 vCPUs (AMD EPYC).", "RPBE single point, with a search for lower electronic states, in the DFT code, 2 runs (96 to 97 atoms): 343 to 434 s each on 8 vCPUs (AMD EPYC).", "r²SCAN relaxation, 4 runs (252 to 253 atoms): 310 to 1,170 s each on 16 vCPUs (AMD EPYC, Intel Xeon).", "r²SCAN relaxation, 13 runs (252 to 253 atoms): 14 to 25 s each on one H200.", "r²SCAN single point, with a search for lower electronic states, in the DFT code, 5 runs (252 to 253 atoms): 66 to 118 s each on one H200.", "r²SCAN relaxation, 12 runs (252 to 325 atoms): 18 to 31 s each on one H100.", "r²SCAN single point, with a search for lower electronic states, in the DFT code, 5 runs (253 to 325 atoms): 99 to 184 s each on one H100.", "PBEsol single point, with a search for lower electronic states, in the DFT code, 3 runs (253 atoms): 41 to 69 s each on one H100.", "PBEsol single point, with a search for lower electronic states, in the DFT code, 2 runs (252 atoms): 42 to 60 s each on one H200.", "RPBE single point, with a search for lower electronic states, in the DFT code, 3 runs (253 atoms): 43 to 71 s each on one H100.", "RPBE single point, with a search for lower electronic states, in the DFT code, 2 runs (252 atoms): 42 to 63 s each on one H200."]}